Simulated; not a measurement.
{"formula": "Li4Ni3Mn(PO4)4", "space_group": "Pm", "property": "Bader charges", "method": {"name": "r²SCAN+U (U = 2.4 eV on Ni and 1.7 eV on Mn), with Bader's analysis of the density", "program": "our DFT code", "known_error": "In our tests on over 100 crystals, our DFT code's and VASP's mean charges of an element differed by 0.01 e in the median, and by about 0.3 e at most, in perchlorates, where our DFT code's match a calculation with all the electrons."}, "notes": ["Sites are numbered by element in the order of the structure's list, and are given only where an element's atoms differ by 0.05 e or more.", "A Bader charge is not an oxidation state: in a salt it's usually smaller, and in an alloy it also counts how the atoms share the space.", "Our own script averages the atoms' charges, and gives any maximum of the density on a bond between two like atoms of a non-metal or metalloid to those atoms.", "The remaining notes are on the crystal's structure and ground state.", "In our tests on oxides, the gap in r²SCAN with a U missed measured ones by 0.5 eV on average, and was about as often too wide as too narrow.", "r²SCAN+U can choose the wrong magnetic order, or give one to a crystal that really has none."], "values": {"mean_charges_e": {"Li": 0.91, "Ni": 1.42, "Mn": 1.6, "P": 3.85, "O": -1.56}, "charges_of_unlike_sites_e": {"O1": -1.57, "O2": -1.57, "O3": -1.57, "O4": -1.56, "O5": -1.56, "O6": -1.6, "O7": -1.57, "O8": -1.6, "O9": -1.55, "O10": -1.52, "O11": -1.55, "O12": -1.52}, "mean_basin_volumes_Å3": {"Li": 3.0, "Ni": 9.3, "Mn": 10.0, "P": 2.8, "O": 13.8}}, "structure": {"cell": {"a": 4.691, "b": 5.914, "c": 10.142, "beta": 89.95}, "sites": [["Li", "2c", 0, 0.249, 0], ["Li", "2c", 0.4959, 0.2508, 0.4917], ["Ni", "1a", 0.0158, 0, 0.7177], ["Ni", "1a", 0.48, 0, 0.2224], ["Ni", "1b", 0.9768, 0.5, 0.272], ["Mn", "1b", 0.5186, 0.5, 0.773], ["P", "1a", 0.5874, 0, 0.9037], ["P", "1a", 0.9133, 0, 0.4019], ["P", "1b", 0.0782, 0.5, 0.582], ["P", "1b", 0.4122, 0.5, 0.0949], ["O", "1a", 0.238, 0, 0.3967], ["O", "1a", 0.2631, 0, 0.8947], ["O", "1a", 0.6997, 0, 0.0466], ["O", "1a", 0.7923, 0, 0.5434], ["O", "1b", 0.2046, 0.5, 0.4414], ["O", "1b", 0.2903, 0.5, 0.954], ["O", "1b", 0.7372, 0.5, 0.0977], ["O", "1b", 0.7543, 0.5, 0.5844], ["O", "2c", 0.2125, 0.2921, 0.6534], ["O", "2c", 0.2736, 0.2924, 0.165], ["O", "2c", 0.7315, 0.2042, 0.8332], ["O", "2c", 0.7733, 0.2062, 0.3305]], "relaxed_in": "r²SCAN+U (U = 2.4 eV on Ni and 1.7 eV on Mn)", "starting_structure": "a calculated one from the Materials Project"}, "ground_state": {"method": "r²SCAN+U", "program": "our DFT code", "energy_above_hull_meV_per_atom": 4, "magnetic_order": "ferrimagnetic"}, "run_times": {"this_property": ["Our DFT code, r²SCAN+U single point with Bader charges (28 atoms, 128 k-points, spin-polarised): 70 s on 16 vCPUs (AMD EPYC)."]}}